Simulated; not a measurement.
{"formula": "Fe2CoGa", "space_group": "F-43m", "property": "relaxed structure and ground state", "method": {"name": "B3LYP", "program": "dft", "in_general": "The crystal is relaxed with density functional theory in a plane-wave PAW code, using B3LYP, a hybrid functional that was fitted to molecules, with a fifth of exact exchange, with spin. DFT starts from a learned potential's guess (PET-MAD or PET-OMat) where that lies near the starting structure, and from the starting structure too where the guess goes far. A few collinear magnetic orders are tried wherever a moment survives, and the relaxation keeps the starting symmetry unless such an order lowers it. All this is at 0 K, for perfectly ordered crystals, without zero-point energy, spin–orbit coupling, a Hubbard U or long-range dispersion forces. Here r²SCAN relaxes each crystal first and searches its magnetic orders. B3LYP then relaxes it again on a coarser k-mesh, and its energy is corrected to the usual mesh by the change that r²SCAN shows between the two. In HSE06, where we tested it, that leaves an error of about 2 meV per atom in an insulator, and up to 20 in a metal. Where both functionals give a crystal no moments and a gap of over 0.15 eV, and r²SCAN shows that the coarser mesh displaces its structure, that is corrected in the same way.", "caveats": ["In a magnetic alloy or element, B3LYP has several states of the d orbitals, and one of lower symmetry may lie below this one. In our tests in HSE06 one did in four of eight such metals, by 0.04 to 0.21 eV per atom.", "The hcp Co that was compared keeps the crystal's symmetry. In our tests in HSE06, a state of its d orbitals with lower symmetry lay up to 0.11 eV per atom below that, though still above fcc Co."]}, "notes": ["B3LYP began from r²SCAN's result, and ran on a coarser k-mesh. Its energy is corrected to the usual mesh by the change that r²SCAN shows between the two, which in a metal leaves it uncertain by 5 to 20 meV per atom.", "The hcp Co that was compared keeps the crystal's symmetry. In our tests in HSE06, a state of its d orbitals with lower symmetry lay up to 0.11 eV per atom below that, though still above fcc Co."], "values": {"volume_Å3_per_atom": 12.69, "density_g_per_cm3": 7.86, "formation_energy_eV_per_atom": -0.032, "band_gap_eV": 0.0, "magnetic_order": "ferromagnetic", "net_spin_moment_μB_per_formula_unit": 7.13, "largest_atomic_spin_moment_μB": 2.99}, "structure": {"cell": {"a": 5.877}, "sites": [["Fe", "4a", 0, 0, 0], ["Fe", "4c", 0.25, 0.25, 0.25], ["Co", "4b", 0.5, 0.5, 0.5], ["Ga", "4d", 0.75, 0.75, 0.75]], "relaxed_in": "B3LYP", "starting_structure": "a calculated one from the Materials Project", "before_relaxation": {"space_group": "F-43m", "cell": {"a": 5.711}, "sites": [["Fe", "4a", 0, 0, 0], ["Fe", "4c", 0.25, 0.25, 0.25], ["Co", "4b", 0.5, 0.5, 0.5], ["Ga", "4d", 0.75, 0.75, 0.75]]}}, "notes_on_the_results": {"notes": ["Relaxed Fe₂CoGa: space group F-43m, 4 atoms in the primitive cell, 12.69 Å³ per atom, 7.86 g/cm³", "Neighbours: Fe1 has 4 Fe at 2.54 Å, 4 Ga at 2.54 Å and 6 Co at 2.94 Å. Fe2 has 4 Co at 2.54 Å, 4 Fe at 2.54 Å and 6 Ga at 2.94 Å. Co has 10 Fe (4 at 2.54 and 6 at 2.94 Å) and 4 Ga at 2.54 Å. Ga has 10 Fe (4 at 2.54 and 6 at 2.94 Å) and 4 Co at 2.54 Å.", "Formation energy: −0.032 eV per atom, from ferromagnetic bcc Fe (space group Im-3m), ferromagnetic fcc Co (space group Fm-3m; B3LYP puts this form 191 meV per atom lower than hcp Co) and α-Ga (space group Cmce).", "Magnetism: ferromagnetic, with a net moment of 7.13 μB per formula unit (μ₀M = 1.637 T). The moments within atomic spheres, whose radii are about 0.4 of each atom's shortest bond and so grow with it, are Fe1 2.87, Fe2 2.99, Co 1.75, Ga −0.10 μB. This order is the lowest that a search in r²SCAN found from 12 collinear starts. In r²SCAN itself, the best order with opposed spins lies 104 meV per Fe or Co atom above parallel spins.", "A second start, with a U on the open shells, didn't converge in at least one of the states that were compared. So a lower state may have been missed, which can lie 0.2 eV per atom below this one. In a magnetic alloy or element, B3LYP has several states of the d orbitals, and one of lower symmetry may lie below this one. In our tests in HSE06 one did in four of eight such metals, by 0.04 to 0.21 eV per atom.", "r²SCAN had relaxed the crystal to 11.75 Å³ per atom.", "Band gap (B3LYP): none, so it is a metal."]}, "run_times": {"this_calculation": ["The learned potential PET-OMat, first guess at the structure, which DFT may not use (4 atoms): 11 s on 4 vCPUs (AMD EPYC).", "r²SCAN single point, 12 runs: from 4 s (4 atoms, 6×6×6 k-mesh, spin-polarised) to 27 s (8 atoms, 432 k-points, spin-polarised, light settings) on 4 vCPUs, summing to 2.9 min.", "r²SCAN single point, 2 runs (16 atoms, spin-polarised): 14 s (216 k-points, light settings) and 22 s (432 k-points) on 16 vCPUs (AMD EPYC).", "r²SCAN relaxation (4 atoms, 9×9×9 k-mesh, spin-polarised, 6 steps): 12 s on 4 vCPUs (Intel Xeon 6975P-C).", "r²SCAN relaxation, 5 runs (spin-polarised): from 9 s (8 atoms, 500 k-points, 5 steps) to 50 s (16 atoms, 210 k-points, 7 steps) on 16 vCPUs, summing to 1.7 min.", "r²SCAN single point, 6 runs (spin-polarised, light settings): from 23 s to 2.5 min (both of those: 8 atoms, 432 k-points) on 4 vCPUs (Intel Xeon), summing to 7.6 min.", "B3LYP single point, 5 runs (spin-polarised): from 2.1 min (4 atoms, 8×8×8 k-mesh) to 15 min (8 atoms, 256 k-points) on 16 vCPUs (AMD EPYC), summing to 35 min.", "B3LYP single point, with its SCF unconverged, 2 runs (4 atoms, 8×8×8 k-mesh, spin-polarised): 21 to 41 s each on 16 vCPUs.", "B3LYP relaxation, 2 runs (spin-polarised): 5.0 min (4 atoms, 8×8×8 k-mesh, 5 steps) and 22 min (8 atoms, 256 k-points, 7 steps) on 16 vCPUs (AMD EPYC).", "Together these used 18 vCPU-hours."]}}